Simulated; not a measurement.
{"fragment": "HCO", "formula": "CHO", "face": "tetragonal MoSi₂(110)", "about": "Part of a network of reactions for the thermal atomic layer deposition of MoSi2 on itself. The slab was cut from the crystal at rev-vdW-DF2's lattice (a = 3.215, c = 7.867 Å), and is 6.8 Å thick, with its lowest 50% of atoms held and Mo and Si outermost. In rev-vdW-DF2 its surface energy is 8% above that of the lowest face that was tried, (112), at chemical potentials midway between those of the film's equilibria with its two neighbouring solids. In rev-vdW-DF2's tests of this slab with Cl, CO and an adatom, a finer k-mesh than the energies' moved an energy of adsorption by up to 0.005 eV (0.2%), a wider cell (where the site was the same) by 0.007 eV (0.3%), and more held layers by 0.04 eV (2.1%), where the percentages are of those energies' mean size. The film is taken to be this form of the crystal, though it may grow in another, or be amorphous.", "method": "Plane-wave PAW DFT. rev-vdW-DF2 made the structures and vibrations, from starts that learned potentials proposed, and r²SCAN+rVV10, optB88-vdW and RPBE are single points on those structures. optB88-vdW is close kin to rev-vdW-DF2, so their agreement shows little, and RPBE has no dispersion, so it binds large fragments too weakly. A star marks what is adsorbed. Each fragment is alone in its cell on a clean face, where a film that grows is crowded and rough. Energies are electronic, with no zero-point energy unless they say so. The slab is Mo28Si56, with its lowest 42 atoms held, in a cell of 1.25 nm² by 22.5 Å, with a dipole correction. Its k-mesh is 2×2 shifted for structures and 3×3 for energies, which are extrapolated from a Gaussian smearing of 0.2 eV. Each energy had a search for lower electronic states. rev-vdW-DF2's also tested for a magnet, and the other methods have spin only where it found one. Free molecules and solids were relaxed in rev-vdW-DF2 too, in cells and meshes of their own, and each method has one cutoff for them and the slab. Atoms count as bonded within 1.22 times the sum of their covalent radii plus 0.1 Å, and hollows of different stacking aren't told apart. Wavenumbers are with the slab held still, so by the reduced mass the stretch of a bond to one of its atoms is too low, by up to about half where that atom is much the lighter.", "search": "The learned potential PET-MAD relaxed 40 starts, which were made by docking it at random sites. It then tried 16 changes to the lowest. Another learned potential relaxed 96 more starts. DFT relaxed 5 of the proposed structures.", "known_errors": ["Against 9 binding energies of H, O and small molecules on Ru, Rh and Ir, derived from measurements, the mean absolute error was 0.33 eV (29% of the mean size) in rev-vdW-DF2, 0.49 (43%) in r²SCAN+rVV10, 0.33 (29%) in optB88-vdW and 0.29 (25%) in RPBE. In rev-vdW-DF2, all of them were too strong. RPBE's error is mostly that of NH₃ and two alkanes, which it binds too weakly or not at all. In rev-vdW-DF2, 7 differences between them of over 0.2 eV (0.61 on average) were 25% off, and 100% had the right sign. So rev-vdW-DF2 missed our pass mark (0.2 eV and 25%, with differences under 50% off and 85% right in sign). Trends between faces are barely tested. No measured case had a halogen, a precursor or a large ligand, or was on Mo or a compound.", "A random 75 early fragments were searched again, about three times as hard and from another seed. In rev-vdW-DF2 that found a state over 0.1 eV lower (3% of a mean formation energy) in 6 of them, by at most 0.8 eV. The larger ones among them had had about 50 to 65 starts on PET-MAD, where later ones have 112."], "first_starts_that_became_something_else_on_PET-MAD": {"CO* + H*": 5}, "formation_energy_eV": {"reaction": "CH4(g) + H2O(g) → HCO* + 2.5 H2(g)", "rev-vdW-DF2": 0.65, "r²SCAN+rVV10": 0.77, "optB88-vdW": 0.61, "RPBE": 1.45, "range": "0.84 eV, 97% of their mean size (0.16 eV without RPBE)", "signs": "agree"}, "in_rev-vdW-DF2": {"bonded": "C to 1 Mo and 1 Si; O to 1 Mo and 1 Si", "bonds_to_the_slab_Å": {"C1–Si(s)": [1.87], "C1–Mo(s)": [2.17], "O3–Si(s)": [1.84], "O3–Mo(s)": [2.19]}, "own_bonds_Å": {"C1–H2": 1.1, "C1–O3": 1.41}, "bader_charge_e": -1.62, "bader_charges_e": {"C1": -0.46, "H2": 0.07, "O3": -1.23}, "work_function_eV": {"clean": 4.45, "with_it": 4.4}, "d_band_centre_of_the_bonded_atoms_when_clean_eV": -0.11, "largest_move_of_a_slab_atom_Å": 0.3, "wavenumbers_cm-1": "295 340 422 480 616 717 947 1162 3024", "poses_and_their_eV_above_it_on_the_structures_mesh": [["C to 1 Mo and 1 Si; O to 1 Mo and 1 Si", 0.0], ["C to 1 Mo and 2 Si; O to 1 Mo and 1 Si", 0.13], ["C to 1 Mo and 1 Si; O to 1 Mo and 1 Si", 0.36], ["C to 1 Mo and 1 Si; O to 1 Si", 0.52], ["C to 1 Mo and 2 Si; O to 1 Mo and 1 Si", 0.52]], "structure_Å": "C1 0.00 0.00 1.43; H2 0.39 -0.38 2.38; O3 -1.38 0.28 1.45; Si(s) 0.92 0.98 0.13; Mo(s) -0.97 -1.28 -0.03; Si(s) -1.83 1.45 0.10"}, "run_times": ["a search for a fragment's poses with the learned potential PET-MAD (87 atoms): 192 s on 16 vCPUs (Intel Xeon).", "relaxations with a learned potential, and not DFT (87 atoms): 14 s on one shared H100.", "rev-vdW-DF2 relaxation of a slab, 6 runs (84 to 87 atoms): 23 to 141 s each on 16 vCPUs (AMD EPYC, Intel Xeon).", "rev-vdW-DF2 single point on a slab, with a search for lower electronic states, 3 runs (84 to 87 atoms): 35 to 951 s each on 16 vCPUs (AMD EPYC, Intel Xeon).", "r²SCAN+rVV10 single point on a slab, with a search for lower electronic states, 2 runs (84 to 87 atoms): 246 to 251 s each on 16 vCPUs (Intel Xeon).", "optB88-vdW single point on a slab, with a search for lower electronic states, 2 runs (84 to 87 atoms): 53 to 63 s each on 16 vCPUs (Intel Xeon).", "RPBE single point on a slab, with a search for lower electronic states, 2 runs (84 to 87 atoms): 26 to 101 s each on 16 vCPUs (AMD EPYC, Intel Xeon).", "rev-vdW-DF2 force constants of an adsorbate by finite differences in the DFT code (87 atoms): 240 s on 16 vCPUs (AMD EPYC)."]}